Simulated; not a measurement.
{"formula": "SrMgGe", "space_group": "Pnma", "property": "shifts of the vibrations at Γ with pressure", "method": {"name": "harmonic modes at Γ, from force constants by perturbation theory in r²SCAN, in cells with 1% less and more volume, with the shape and atoms relaxed", "program": "The DFT code, with our own scripts for the modes and their slopes", "known_error": "In our tests on 14 insulators without moments, half of 62 measured slopes, all under 10 cm⁻¹ per GPa, were met within 0.4, and nine in ten within 1.1."}, "notes": ["A Grüneisen parameter is −d ln ν/d ln V, and a slope is that times the frequency over the bulk modulus, both at zero pressure and 0 K.", "In our tests, two codes' Grüneisen parameters differed by up to 0.15 for lines above 170 cm⁻¹, and mostly by up to 0.4 for those from 90 to 150, and none under 90 was compared. For a line near 90 cm⁻¹ that pressure softens fast, they were −5.9 and −4.4.", "Polar modes are taken at their transverse frequencies.", "The remaining notes are on the crystal's structure and ground state.", "A real form can lie above another if it is made at high pressure or temperature. DFT can also misrank two forms, as r²SCAN puts rutile above anatase, and hcp Co above bcc."], "caution": "The crystal's structure or ground state is in some doubt; see the notes after the results.", "structure": {"cell": {"a": 7.842, "b": 4.605, "c": 8.567}, "sites": [["Sr", "4c", 0.0151, 0.25, 0.1834], ["Mg", "4c", 0.1413, 0.25, 0.5629], ["Ge", "4c", 0.2803, 0.25, 0.8914]], "relaxed_in": "r²SCAN", "starting_structure": "a calculated one from the Materials Project"}, "values": {"highest_mode_slope_cm-1_per_GPa": 6.1, "highest_mode_gruneisen_parameter": 1.03, "least_gruneisen_parameter_of_modes_from_50_cm-1": 0.8, "modes": [{"frequency_cm-1": 81, "symmetry": "Ag", "allowed_in": "Raman", "gruneisen_parameter": 0.9, "slope_cm-1_per_GPa": 1.8, "kinetic_energy_and_motion": "Sr 58%, Ge 39%"}, {"frequency_cm-1": 86, "symmetry": "B3u", "allowed_in": "infrared", "gruneisen_parameter": 1.7, "slope_cm-1_per_GPa": 3.4, "kinetic_energy_and_motion": "Sr 89%"}, {"frequency_cm-1": 92, "symmetry": "Au", "allowed_in": "neither Raman nor infrared", "gruneisen_parameter": 1.7, "slope_cm-1_per_GPa": 3.7, "kinetic_energy_and_motion": "Sr 97%"}, {"frequency_cm-1": 92, "symmetry": "Ag", "allowed_in": "Raman", "gruneisen_parameter": 1.2, "slope_cm-1_per_GPa": 2.5, "kinetic_energy_and_motion": "Sr 70%, Ge 27%"}, {"frequency_cm-1": 93, "symmetry": "B1u", "allowed_in": "infrared", "gruneisen_parameter": 2.2, "slope_cm-1_per_GPa": 4.8, "kinetic_energy_and_motion": "Ge 51%, Sr 33%, Mg 16%"}, {"frequency_cm-1": 97, "symmetry": "B1g", "allowed_in": "Raman", "gruneisen_parameter": 1.4, "slope_cm-1_per_GPa": 3.1, "kinetic_energy_and_motion": "Sr 91%"}, {"frequency_cm-1": 99, "symmetry": "B2g", "allowed_in": "Raman", "gruneisen_parameter": 1.7, "slope_cm-1_per_GPa": 4.0, "kinetic_energy_and_motion": "Sr 73%, Ge 18%"}, {"frequency_cm-1": 105, "symmetry": "B3g", "allowed_in": "Raman", "gruneisen_parameter": 1.6, "slope_cm-1_per_GPa": 3.9, "kinetic_energy_and_motion": "Sr 94%"}, {"frequency_cm-1": 112, "symmetry": "Au", "allowed_in": "neither Raman nor infrared", "gruneisen_parameter": 1.5, "slope_cm-1_per_GPa": 3.9, "kinetic_energy_and_motion": "Ge 85%"}, {"frequency_cm-1": 114, "symmetry": "B3g", "allowed_in": "Raman", "gruneisen_parameter": 1.2, "slope_cm-1_per_GPa": 3.4, "kinetic_energy_and_motion": "Ge 87%"}, {"frequency_cm-1": 120, "symmetry": "B1u", "allowed_in": "infrared", "gruneisen_parameter": 1.6, "slope_cm-1_per_GPa": 4.5, "kinetic_energy_and_motion": "Sr 54%, Ge 43%"}, {"frequency_cm-1": 120, "symmetry": "B3u", "allowed_in": "infrared", "gruneisen_parameter": 2.0, "slope_cm-1_per_GPa": 5.7, "kinetic_energy_and_motion": "Ge 67%, Sr 30%"}, {"frequency_cm-1": 121, "symmetry": "B1g", "allowed_in": "Raman", "gruneisen_parameter": 1.2, "slope_cm-1_per_GPa": 3.5, "kinetic_energy_and_motion": "Ge 87%"}, {"frequency_cm-1": 123, "symmetry": "B2g", "allowed_in": "Raman", "gruneisen_parameter": 1.5, "slope_cm-1_per_GPa": 4.4, "kinetic_energy_and_motion": "Sr 82%, Ge 17%"}, {"frequency_cm-1": 125, "symmetry": "Ag", "allowed_in": "Raman", "gruneisen_parameter": 1.5, "slope_cm-1_per_GPa": 4.3, "kinetic_energy_and_motion": "Sr 52%, Ge 36%"}, {"frequency_cm-1": 127, "symmetry": "B2u", "allowed_in": "infrared", "gruneisen_parameter": 1.8, "slope_cm-1_per_GPa": 5.3, "kinetic_energy_and_motion": "Sr 51%, Ge 45%"}, {"frequency_cm-1": 129, "symmetry": "Ag", "allowed_in": "Raman", "gruneisen_parameter": 0.8, "slope_cm-1_per_GPa": 2.5, "kinetic_energy_and_motion": "Ge 89%"}, {"frequency_cm-1": 131, "symmetry": "B3u", "allowed_in": "infrared", "gruneisen_parameter": 2.3, "slope_cm-1_per_GPa": 7.0, "kinetic_energy_and_motion": "Ge 72%, Sr 20%"}, {"frequency_cm-1": 138, "symmetry": "B2g", "allowed_in": "Raman", "gruneisen_parameter": 1.1, "slope_cm-1_per_GPa": 3.6, "kinetic_energy_and_motion": "Ge 86%"}, {"frequency_cm-1": 143, "symmetry": "B1u", "allowed_in": "infrared", "gruneisen_parameter": 1.4, "slope_cm-1_per_GPa": 4.9, "kinetic_energy_and_motion": "Ge 58%, Sr 39%"}, {"frequency_cm-1": 149, "symmetry": "B2g", "allowed_in": "Raman", "gruneisen_parameter": 1.3, "slope_cm-1_per_GPa": 4.6, "kinetic_energy_and_motion": "Ge 78%, Sr 22%"}, {"frequency_cm-1": 177, "symmetry": "B3u", "allowed_in": "infrared", "gruneisen_parameter": 1.66, "slope_cm-1_per_GPa": 6.9, "kinetic_energy_and_motion": "Mg 79%; stretches Mg–Ge"}, {"frequency_cm-1": 206, "symmetry": "Ag", "allowed_in": "Raman", "gruneisen_parameter": 1.64, "slope_cm-1_per_GPa": 8.0, "kinetic_energy_and_motion": "Mg 89%; stretches Mg–Ge"}, {"frequency_cm-1": 207, "symmetry": "B1u", "allowed_in": "infrared", "gruneisen_parameter": 1.38, "slope_cm-1_per_GPa": 6.7, "kinetic_energy_and_motion": "Mg 77%, Sr 19%; stretches Mg–Ge"}, {"frequency_cm-1": 207, "symmetry": "B2g", "allowed_in": "Raman", "gruneisen_parameter": 1.03, "slope_cm-1_per_GPa": 5.0, "kinetic_energy_and_motion": "Mg 96%; stretches Mg–Ge"}, {"frequency_cm-1": 222, "symmetry": "Au", "allowed_in": "neither Raman nor infrared", "gruneisen_parameter": 1.37, "slope_cm-1_per_GPa": 7.2, "kinetic_energy_and_motion": "Mg 86%; stretches Mg–Ge"}, {"frequency_cm-1": 226, "symmetry": "Ag", "allowed_in": "Raman", "gruneisen_parameter": 1.36, "slope_cm-1_per_GPa": 7.3, "kinetic_energy_and_motion": "Mg 91%; stretches Mg–Ge"}, {"frequency_cm-1": 234, "symmetry": "B2u", "allowed_in": "infrared", "gruneisen_parameter": 1.22, "slope_cm-1_per_GPa": 6.8, "kinetic_energy_and_motion": "Mg 83%, Ge 16%; stretches Mg–Ge"}, {"frequency_cm-1": 238, "symmetry": "B2g", "allowed_in": "Raman", "gruneisen_parameter": 1.34, "slope_cm-1_per_GPa": 7.5, "kinetic_energy_and_motion": "Mg 89%; stretches Mg–Ge"}, {"frequency_cm-1": 238, "symmetry": "B1g", "allowed_in": "Raman", "gruneisen_parameter": 1.18, "slope_cm-1_per_GPa": 6.6, "kinetic_energy_and_motion": "Mg 88%; stretches Mg–Ge"}, {"frequency_cm-1": 244, "symmetry": "B3g", "allowed_in": "Raman", "gruneisen_parameter": 1.03, "slope_cm-1_per_GPa": 5.9, "kinetic_energy_and_motion": "Mg 90%; stretches Mg–Ge"}, {"frequency_cm-1": 252, "symmetry": "B1u", "allowed_in": "infrared", "gruneisen_parameter": 1.05, "slope_cm-1_per_GPa": 6.2, "kinetic_energy_and_motion": "Mg 88%; stretches Mg–Ge"}, {"frequency_cm-1": 252, "symmetry": "B3u", "allowed_in": "infrared", "gruneisen_parameter": 1.03, "slope_cm-1_per_GPa": 6.1, "kinetic_energy_and_motion": "Mg 86%; stretches Mg–Ge"}], "bulk_modulus_GPa": 42, "percent_change_of_axes_for_1_percent_of_volume": {"a": 0.28, "b": 0.19, "c": 0.53}}, "ground_state": {"method": "r²SCAN", "program": "dft", "energy_above_hull_meV_per_atom": 11, "magnetic_order": "none"}, "notes_on_the_results": {"notes": ["A separate calculation of its harmonic spectrum, by frozen waves, found no imaginary mode at its own wavevectors.", "The remaining notes are on the crystal's structure and ground state.", "The crystal lies 11 meV per atom above another structure of this formula, one built by analogy with a form of BaMgGe, in space group P4/nmm.", "In r²SCAN, a gap as narrow as this crystal's is often half the real one, or less."]}, "run_times": {"this_property": ["r²SCAN relaxation in a fixed cell, 6 runs (12 atoms, 128 k-points): from 10 s (2 steps) to 20 s (3 steps) on 16 vCPUs (AMD EPYC), summing to 80 s.", "r²SCAN DFPT Γ-point phonons with their ground state, 3 runs (12 atoms, 128 k-points): 46 to 59 s each on 16 vCPUs (AMD EPYC), summing to 2.5 min.", "Together these used 62 vCPU-minutes."]}}